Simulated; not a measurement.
{"film": "Mo2N", "face": "β-Mo₂N(001)", "precursor": "MoO2Cl2", "co_reactants": ["N2H4"], "about": "A calculated cycle of thermal atomic layer deposition (ALD), in growth on one face of the film itself, so it says nothing of nucleation on another material. Its values are calculated, and use a measurement only where they say so. The precursor and the process may never have been tried, and volatility wasn't calculated. * marks an adsorbed species, (g) a gas and (s) a solid. Formulas show which atoms are joined, and no multiple bonds.", "caveat": "In rev-vdW-DF2's tests of this slab with Cl, CO and an adatom, a finer k-mesh than the energies' moved an energy of adsorption by up to 0.03 eV (1.3%), a wider cell (where the site was the same) by 0.01 eV (0.4%), and more held layers by 0.01 eV (0.6%), where the percentages are of those energies' mean size. In rev-vdW-DF2 3.5% of the bulk crystal's phonon modes are imaginary, down to 125i cm⁻¹, so it may distort, though this slab didn't. By that functional's static energies this ending would take up more N wherever the film is stable, so a lone fragment here binds to a face that would probably be partly covered. Vibrations are taken on a rigid slab, so by the reduced mass the stretch of a bond to one of its N, other than H's, can be a quarter or more too low. The film is taken to be this form of the crystal, though it may grow in another, or be amorphous.", "series": ["Thermal ALD on β-Mo₂N(001) with N2H4, in which the metal's precursor changes", "Thermal ALD on β-Mo₂N(001) from MoO2Cl2, in which the co-reactant changes", "Thermal ALD from MoO2Cl2 and N2H4, in which the film or its face changes"], "conditions": "MoO2Cl2 at 10 Pa for 2 s, then N2H4 at 100 Pa for 10 s, each followed by 5 s in vacuum.", "method": {"slab": "The slab was cut from the crystal at rev-vdW-DF2's lattice (a = 4.244, c = 7.987 Å), and is 10.3 Å thick, with its lowest 67% of atoms held and Mo and N outermost. In rev-vdW-DF2 it had the lowest surface energy of 12 endings with the film's own formula, of 8 low-index faces that aren't polar, each in its smallest cell.", "dft": "Plane-wave PAW DFT in our DFT code. Each adsorbed fragment and each step was calculated alone on a slab about 11 to 14 Å wide. Learned potentials proposed poses and paths, and rev-vdW-DF2 gave the structures and the adsorbates' harmonic vibrations. r²SCAN+rVV10, optB88-vdW and RPBE are single points on those. optB88-vdW is close kin to rev-vdW-DF2, so their agreement shows little. RPBE has no dispersion, and can leave a molecule unbound on those structures, which acts as a false barrier to its landing, so its kinetics means little for bulky precursors.", "network": "The steps were listed by rule: the loss of each ligand, the scissions of small fragments, chosen transfers of H and of ligands, and the ways to volatile products. A step outside that list may be faster. A metal complex or silane that any of our cycles doses is taken only in the pose in which it lands, even where a step makes it on the face. Some have a form that is lower by 0.2 to about 2 eV, so such a step can be far too slow. On a nitride the metal can also take one NH3, or a fragment of it, which may have fewer H as ligands leave. It keeps that while its other ligands leave in one assumed order. The metal and its N then join a nitride as at a kink, bare or with one adsorbed O, or in the further run with one halogen, and nitrides can grow in every run. No N bridges two adsorbed metal atoms, and the slab's own N can be bonded to, but leaves only by way of the solid. An amine or a hydrazine gives the metal N only by breaking on the face. For crowding, species with only N, H and the metal count as a co-reactant's, whichever reactant brought their N.", "rates": "Harmonic transition-state theory, on the adsorbates' own modes less a saddle's lowest, with those under 50 cm⁻¹ raised to that, and ideal gases with their full entropy. There's no tunnelling, and equivalent paths count once. Diffusion and a molecule's landing in its adsorbed state are assumed to have no barrier. An atom joins or leaves a solid, with no barrier, as a bare adatom. On a flat face a lone one usually lies well above the solid, so the last ligand may leave more easily at a real step or island. A metal atom can also do so with one of the face's O, as at a kink, and in a further run with one halogen. Either can give etching, which may or may not be real. Where DFT's layers of a compound film's own elements, or of Al or Zn, gather into islands, atoms also pass straight between those and the solids, which can speed etching as well as growth, though a step's values are a lone adatom's. Other atoms first have to leave theirs.", "simulation": "Our own mean-field rate equations, with 15 sites a nm² and nothing fitted to measurements, ran from the clean face for up to 100 cycles. Residues can go on building up for thousands, so even a growth that isn't marked as still changing may later fall, or stop. By-products never return, one with a metal, Si or B but no C or H leaves no faster than its vapour pressure in that functional allows (where it isn't also a reactant, and the calculated solids and 100 Pa of O2 can make it up; RPBE's is often many powers of ten above the others', and can give false etching), and the face keeps its structure. In a cycle, residues stay on top and block the face, and a solid that their chemical potentials favour is only noted. The precursor was also run by itself, on the steps that all its cycles on this face share, and once more with its metal's carbides, nitrides, oxides and phosphides free to grow and one atomic layer of the film within reach. Any carbon of its own can also become graphite, with no barrier, in a third such run, and in no other. In those three its own O, and its N except on a nitride, are crowded as its other fragments are. No other solid has a surface of its own, so the model can miss the growth of an oxide that ends a real window. The cycles ended sooner only where they repeated exactly, or were very slow to integrate. Any others are marked as still changing if their deposit varied by over 5% plus 0.005 atoms a nm² in the last 30, unless they swing. A swing's mean can depend on the time steps. The metal and each calculated compound of the film's two elements can grow, with no barrier to nucleation or to mixing, though a bare metal atom reaches a compound only through its pure solid, and one atomic layer of the earlier film can react in each cycle, or in the whole of a reactant's run by itself. Many windows rest on that depth. Bare foreign adatoms that are under 1e-20 a site name no solid, unless the face also holds islands of them, or bare carbon chains.", "crowding": "A fragment's binding weakens as in DFT's layers of it, or of one with the same two or more atoms other than H, and steeply beyond the densest, which a small cell can make too sharp for a large ligand. Any other, and NH3, is raised by the layer's spreading pressure times its van der Waals footprint, and if it's volatile by at most its binding. Any attraction in DFT's layers is left out, unless single atoms gather into islands. A gas with a calculated vapour pressure counts as volatile above 1e-4 Pa, a sharp switch that can itself start or stop the growth. Only this cycle's own layers lend their curves, so another cycle on this face may crowd the same fragment differently. A molecule that may lie on top of the layer takes almost no room, so one that evaporates slowly can pile up past a layer. A metal complex's saddle is raised as its reactants are, and any other by the mean of its two sides. There are no hydrogen bonds between unlike species, so NH3 and H2O are hindered too much. In 5678 of our rev-vdW-DF2 calculations of a fragment or a saddle in a layer of another, made after this rule was chosen, the mean rise was 0.52 eV, and 0.80 eV by this rule, whose mean error was 0.50 eV (77% of the rises' mean size). 40% of those layers were of O, CO, Cl or F, and 75% on pure metals. A full layer can jam, since a step's products need their whole size in it, which can give a false lack of growth. Growth can be very sensitive to those sizes: making one residue 7% smaller cut one cycle's a hundredfold, and giving fragments that differ only in H their own sizes, in place of one, moved some onsets by over 200 K, in several functionals alike. The model also assumes that H crowds only H, that bare metal atoms crowd only each other, that a co-reactant's own O, N, halogen, Si, B, Al or Zn species crowd only each other (but for O beside a halide or oxide precursor), and that all the rest crowd each other. In DFT's layers those groups do crowd each other. The assumption stands in for a real layer's defects and for reactions on top of it, so the groups' amounts can add up to more than a real face holds. One further run has a single group."}, "checks_against_measurements": ["This model missed our pass mark against published processes (70% of each outcome right, and temperatures within 50 K, better than guessing their median and 75% in order). So did an earlier version, whose cases guided its changes. It ran at its own doses, on flat faces, and is fitted to no case, but wasn't built blind to any. Growth counted, self-limited or not, at any temperature that the paper tried, unless one foreign solid stayed favoured. The figures are rev-vdW-DF2's. Its new cases are too few for a pass. Of 6 processes that grew the metal, it grew it in 3, but all of those are just old cases with one more dose. In 6 that grew an oxide or a nitride, it grew no metal, but nothing else either. For 7 precursors, its temperatures of decomposition were a mean 219 K from the published ones (42% of the absolute temperature; +162 K with its sign), or 120 K (23%; +40 K) if their carbon can become graphite, against 85 K for guessing their median. Many of the published ones are only upper bounds, and one is disputed. On the old cases, which are no test of the changes, it grew the metal in 19 of the 24 that did (RPBE in 4, and rev-vdW-DF2 in 2 if every adsorbate crowds every other), and wrongly in 3 of the 11 that didn't. It was off by 78 K (16%; +58 K) in 18 lowest reported temperatures of growth, against 47 K for guessing, and by 267 K (50%; +255 K) in 8 of decomposition, or 126 K (24%; +37 K) with graphite, against 86 K. Temperatures outside 50 to 650 °C count as those ends, and without graphite 9 of the 15 precursors didn't decompose below 650 °C. Most of the processes that grew the metal burn the ligands of Ru, Rh or Ir, and none confirms the model's growth from a chloride, or of a silicide or an aluminide.", "The model also missed our pass mark on published processes for Co, Cu, Ni, Pt, W and four nitrides, with no silicide or aluminide among them. They were listed beforehand, but the model was then changed after runs on closely related cycles, and a few weren't calculated. In rev-vdW-DF2 it grew the metal in 13 of 15 that did (7 if every adsorbate crowds every other, and 4 in RPBE), though two of those were only a Cu precursor's own decomposition. The count stayed at 13 until more of nitrogen's steps were added, which made it 14, but that came after these results had been seen, so the gain is no test. It grew the metal in just 2 of 12 more that had been set aside as poorer tests. It grew a conducting nitride in 2 of 10 that did, and only from 450 °C. Of 28 that gave an oxide, another nitride or nothing, it wrongly grew the conductor in 11 (4 with that crowding), and nothing in 14. With O₂ or O₃ as the only co-reactant, all 12 processes of Co, Cu, Ni and W really gave oxides, but it gave the metal in 7. It was off by a mean 122 K (23% of the absolute temperature; +89 K with its sign) in 11 lowest reported temperatures of growth, most of all on the nitrides, against 79 K for guessing their median. In 11 temperatures of decomposition, many only bounds and none on Cu or Ni, it was off by 264 K (51%; +264 K), or 135 K (26%; +84 K) with graphite, against 66 K. Those figures count as 650 °C the 2 that didn't grow below that, and the 7 that didn't decompose (1 with graphite).", "Against the tabulated enthalpies of 26 whole reactions of 12 precursors (halides, carbonyls and RuO₄), for each molecule of precursor, the mean absolute error was 1.57 eV (47% of the mean size) in rev-vdW-DF2, 1.59 (47%) in r²SCAN+rVV10, 1.94 (57%) in optB88-vdW and 1.76 (52%) in RPBE. Every one was too far uphill in every method, so the methods' spread doesn't show this error. VASP repeated three of them in all but RPBE, and was a further 0.05 to 0.36 eV uphill (2% to 13% of the error). In rev-vdW-DF2, 93 differences between them of over 0.3 eV (5.1 on average) were 15% off, and 95% had the right sign. So rev-vdW-DF2 missed our pass mark (0.5 eV and 15%). For 3 that burn two precursors' ligands, the mean absolute error was 5.53 eV (8.9% of the mean size) in rev-vdW-DF2, 4.46 (7.1%) in r²SCAN+rVV10, 5.67 (9.1%) in optB88-vdW and 4.88 (7.8%) in RPBE. So rev-vdW-DF2 missed our pass mark (the same).", "Against 15 barriers of small molecules on Ru, Rh, Ir and NiAl, derived from measurements (three are those of functionals that match molecular beams, one of them RPBE), the mean absolute error was 0.41 eV (46% of the mean size) in rev-vdW-DF2, 0.50 (55%) in r²SCAN+rVV10, 0.35 (39%) in optB88-vdW and 0.16 (18%) in RPBE. On average rev-vdW-DF2 put the 7 from the gas 0.56 eV (77%) too low, the 5 splittings on the surface 0.29 eV (31%) too low and the 3 recombinations 0.28 eV (22%) too high. In rev-vdW-DF2, 29 differences between them of over 0.2 eV (0.87 on average) were 58% off, and 86% had the right sign. So rev-vdW-DF2 missed our pass mark (0.2 eV and 25%, with differences under 50% off and 85% right in sign). RPBE met it. Trends between faces are barely tested. No measured case had a halogen, a precursor or a large ligand, or was on Mo or a silicide.", "Against 9 binding energies of H, O and small molecules on Ru, Rh and Ir, derived from measurements, the mean absolute error was 0.33 eV (29% of the mean size) in rev-vdW-DF2, 0.49 (43%) in r²SCAN+rVV10, 0.33 (29%) in optB88-vdW and 0.29 (25%) in RPBE. In rev-vdW-DF2, all of them were too strong. RPBE's error is mostly that of NH₃ and two alkanes, which it binds too weakly or not at all. In rev-vdW-DF2, 7 differences between them of over 0.2 eV (0.61 on average) were 25% off, and 100% had the right sign. So rev-vdW-DF2 missed our pass mark (0.2 eV and 25%, with differences under 50% off and 85% right in sign). Trends between faces are barely tested. No measured case had a halogen, a precursor or a large ligand, or was on Mo or a compound."], "this_network": {"fragments": 75, "steps": {"with a saddle": 149, "with no saddle on their lowest proposed path": 5, "with an estimated top": 12, "dropped, since a fragment of theirs falls apart by itself": 2, "left out for want of a value": 7}, "layers": 10, "left_out_such_as": ["MoO2(HCl)(NH2)Cl* → MoO2(NH2)Cl* + HCl*", "MoO2(HCl)(NH)Cl* → MoO2(NH)Cl* + HCl*", "MoO2(HCl)(NH2)* → MoO2(NH2)* + HCl*", "MoO2(HCl)(NH)* → MoO2(NH)* + HCl*", "MoCl2* + H* → MoCl* + HCl*", "MoO2(NH3)Cl2* → MoO2(HCl)(NH2)Cl*"]}, "how_steps_are_given": "Each functional's list is the reaction energy and the barrier (electronic, in eV), and log10 of the rate constant per second at 200, 300 and 400 °C. All are for the bare face, and count from reactants that lie apart, so crowding changes them. A rate is the constant times each reactant's coverage, and a landing's is for one site at its dose's pressure. The bonds and the prefactor are rev-vdW-DF2's, and the prefactor goes with the electronic barrier at 300 °C. The lists of fastest steps rank only scissions, chosen transfers and desorption, and not additions or most other reverse steps, which may be faster.", "cycle": {"simulation": "rev-vdW-DF2's at 400 °C", "outcome": "self-limited growth, off the film's composition", "its last cycle's balance for each Mo atom, to two figures, without traces but with side reactions, which an endless supply of gas can make huge": "1.8 MoO2Cl2(g) + 7900 N2H4(g) → MoN(s) + 0.76 MoOCl3(g) + 0.22 NHNH(g) + 16000 H2(g) + 7900 N2(g) + 1.2 HCl(g) + 0.28 NH3(g) + 2.8 H2O(g)", "doubt": "For its gases to leave at 400 °C, the model's crowding has to weaken their binding: MoOCl3's by at least 2.8 eV and NHNH's by at least 1.1 eV. On a real face they may stay, or react in another way.", "route": "One closed route along that cycle's net flows, for one unit of MoN. Others run beside it, so its net reaction needn't be the balance.", "net": {"reaction": "MoO2Cl2(g) + 5 N2H4(g) → MoN(s) + 7 H2(g) + 9/2 N2(g) + 2 HCl(g) + 2 H2O(g)", "electronic energy, and free energy at 200, 300 and 400 °C with each gas at 1 bar, in eV": {"rev-vdW-DF2": [-1.69, -9.39, -10.57, -11.77], "r²SCAN+rVV10": [-1.16, -8.85, -10.03, -11.24], "optB88-vdW": [-1.99, -9.68, -10.86, -12.07], "RPBE": [-1.71, -9.41, -10.59, -11.8]}, "agreement": "The functionals agree on the sign at 300 °C, where they differ by up to 0.83 eV, or 8% of its mean size."}, "doses": [{"dose": "MoO2Cl2", "sum": "MoO2Cl2(g) → MoO2Cl2*", "steps": [{"step": "MoO2Cl2(g) → MoO2Cl2*", "rev-vdW-DF2": [-5.44, 0.0, 3.8, 3.7, 3.7], "r²SCAN+rVV10": [-6.04, 0.0, 3.8, 3.7, 3.7], "optB88-vdW": [-5.46, 0.0, 3.8, 3.7, 3.7], "RPBE": [-3.59, 0.0, 3.8, 3.7, 3.7]}]}, {"dose": "N2H4", "sum": "MoO2Cl2* + 5 N2H4(g) → MoN(s) + 7 H2(g) + 9/2 N2(g) + 2 HCl(g) + 2 H2O(g)", "steps": [{"step": "N2H4(g) → N2H4*", "times": "5", "rev-vdW-DF2": [-1.81, 0.0, 5.2, 5.1, 5.1], "r²SCAN+rVV10": [-1.91, 0.0, 5.2, 5.1, 5.1], "optB88-vdW": [-1.79, 0.0, 5.2, 5.1, 5.1], "RPBE": [-0.84, 0.0, 5.2, 5.1, 5.1]}, {"step": "N2H4* → 2 NH2*", "rev-vdW-DF2": [-2.21, 0.25, 11.4, 11.8, 12.1], "r²SCAN+rVV10": [-2.37, 0.31, 10.8, 11.2, 11.6], "optB88-vdW": [-2.28, 0.21, 11.9, 12.2, 12.4], "RPBE": [-2.16, 0.24, 11.6, 11.9, 12.2], "bonds_at_the_saddle": "N–N 1.76 Å", "log10_prefactor": 14.0}, {"step": "MoO2Cl2* + NH2* → MoO2(NH2)Cl2*", "times": "2", "rev-vdW-DF2": [0.73, 1.25, 0.2, 2.5, 4.1], "r²SCAN+rVV10": [0.71, 1.25, 0.2, 2.5, 4.2], "optB88-vdW": [0.7, 1.22, 0.5, 2.8, 4.4], "RPBE": [0.48, 1.01, 2.7, 4.6, 5.9], "bonds_at_the_saddle": "Mo–N 2.84 Å", "log10_prefactor": 13.5}, {"step": "MoO2(NH2)Cl2* → MoO2(NH2)Cl* + Cl*", "times": "2", "rev-vdW-DF2": [-1.18, 0.09, 11.9, 12.0, 12.2], "r²SCAN+rVV10": [-1.19, 0.08, 12.0, 12.2, 12.3], "optB88-vdW": [-1.16, 0.08, 12.1, 12.2, 12.3], "RPBE": [-0.93, 0.07, 12.1, 12.2, 12.3], "bonds_at_the_saddle": "Mo–Cl 3.15 Å", "log10_prefactor": 12.9}, {"step": "MoO2(NH2)Cl* → MoO2(NH)Cl* + H*", "times": "2", "rev-vdW-DF2": [0.46, 1.55, -1.3, 1.2, 3.0], "r²SCAN+rVV10": [0.48, 1.65, -2.4, 0.4, 2.3], "optB88-vdW": [0.5, 1.58, -1.7, 0.9, 2.8], "RPBE": [0.57, 1.61, -1.9, 0.7, 2.6], "bonds_at_the_saddle": "N–H 1.49 Å", "log10_prefactor": 14.9}, {"step": "MoO2(NH)Cl* + Cl* → MoO2(NH)Cl2*", "times": "2", "rev-vdW-DF2": [1.21, 1.33, -0.4, 2.1, 3.8], "r²SCAN+rVV10": [1.31, 1.43, -1.5, 1.2, 3.1], "optB88-vdW": [1.16, 1.28, 0.2, 2.5, 4.2], "RPBE": [0.91, 1.0, 3.1, 5.0, 6.3], "bonds_at_the_saddle": "Mo–Cl 3.34 Å", "log10_prefactor": 13.8}, {"step": "MoO2(NH)Cl2* → MoO2(HCl)NCl*", "times": "2", "note": "Its lowest proposed path had no saddle. Any further barrier is the height of a pose on that path over the lowest one.", "rev-vdW-DF2": [1.26, 1.26, 0.7, 3.0, 4.7], "r²SCAN+rVV10": [1.29, 1.29, 0.5, 2.8, 4.5], "optB88-vdW": [1.27, 1.27, 0.7, 3.0, 4.7], "RPBE": [1.17, 1.17, 1.7, 3.8, 5.4], "log10_prefactor": 14.1}, {"step": "MoO2(HCl)NCl* → MoO2NCl* + HCl*", "times": "2", "note": "Its top isn't a converged saddle, but is held where a learned potential's was.", "rev-vdW-DF2": [-0.14, 0.2, 9.9, 10.2, 10.5], "r²SCAN+rVV10": [-0.16, 0.19, 10.0, 10.3, 10.6], "optB88-vdW": [-0.11, 0.21, 9.7, 10.1, 10.4], "RPBE": [0.06, 0.09, 11.1, 11.2, 11.3], "log10_prefactor": 12.0}, {"step": "MoO2NCl* → MoO2Cl* + N*", "rev-vdW-DF2": [-0.34, 0.87, 4.0, 5.6, 6.8], "r²SCAN+rVV10": [-0.14, 0.93, 3.3, 5.0, 6.3], "optB88-vdW": [-0.29, 0.83, 4.4, 5.9, 7.0], "RPBE": [-0.26, 0.77, 5.1, 6.5, 7.5], "bonds_at_the_saddle": "Mo–N 3.22 Å", "log10_prefactor": 13.3}, {"step": "MoO2NCl* → MoO2N* + Cl*", "rev-vdW-DF2": [-0.2, 0.13, 11.5, 11.7, 11.9], "r²SCAN+rVV10": [-0.13, 0.13, 11.5, 11.7, 11.9], "optB88-vdW": [-0.19, 0.12, 11.6, 11.8, 12.0], "RPBE": [-0.12, 0.12, 11.6, 11.8, 12.0], "bonds_at_the_saddle": "Mo–Cl 3.29 Å", "log10_prefactor": 12.9}, {"step": "MoO2Cl* + Cl* → MoO2Cl2*, with no saddle by assumption", "note": "Many starts of MoO2Cl2* fell apart as they relaxed on the learned potential PET-MAD, so the simulation lets it split and rejoin with no saddle, beside any path that has one. DFT didn't test that.", "reaction_energy_eV": {"rev-vdW-DF2": -0.34, "r²SCAN+rVV10": -0.4, "optB88-vdW": -0.33, "RPBE": -0.31}}, {"step": "MoO2N* → MoON* + O*", "rev-vdW-DF2": [0.74, 1.13, 1.2, 3.3, 4.8], "r²SCAN+rVV10": [0.83, 1.19, 0.6, 2.8, 4.4], "optB88-vdW": [0.72, 1.09, 1.7, 3.7, 5.1], "RPBE": [0.91, 1.27, -0.2, 2.2, 3.8], "bonds_at_the_saddle": "Mo–O 2.48 Å", "log10_prefactor": 13.3}, {"step": "MoON* → MoN(s) + O*, as at a kink, with no saddle by assumption", "reaction_energy_eV": {"rev-vdW-DF2": -0.82, "r²SCAN+rVV10": -0.78, "optB88-vdW": -0.75, "RPBE": -0.5}}, {"step": "HCl* → HCl(g)", "times": "2", "rev-vdW-DF2": [0.44, 0.44, 9.8, 10.4, 10.9], "r²SCAN+rVV10": [0.52, 0.52, 8.9, 9.7, 10.3], "optB88-vdW": [0.47, 0.47, 9.5, 10.2, 10.7], "RPBE": [-0.04, 0.0, 13.0, 13.1, 13.1], "log10_prefactor": 14.3}, {"step": "2 N* → N2*", "times": "1/2", "rev-vdW-DF2": [1.16, 2.63, -15.4, -10.5, -7.1], "r²SCAN+rVV10": [1.11, 2.58, -14.9, -10.0, -6.7], "optB88-vdW": [1.17, 2.56, -14.7, -9.9, -6.6], "RPBE": [1.05, 2.5, -14.0, -9.3, -6.1], "bonds_at_the_saddle": "N–N 2.15 Å", "log10_prefactor": 12.6}, {"step": "N2H4* + O* → NH2NH* + OH*", "times": "4", "rev-vdW-DF2": [-0.3, 0.0, 13.0, 13.1, 13.1], "r²SCAN+rVV10": [-0.37, 0.0, 13.0, 13.1, 13.1], "optB88-vdW": [-0.3, 0.0, 13.0, 13.1, 13.1], "RPBE": [-0.26, 0.0, 13.0, 13.1, 13.1], "bonds_at_the_saddle": "N–H 1.28 Å, H–O 1.19 Å", "log10_prefactor": 13.1}, {"step": "NH2NH* → NHNH* + H*", "times": "4", "rev-vdW-DF2": [-0.75, 0.77, 6.5, 7.7, 8.5], "r²SCAN+rVV10": [-0.69, 0.86, 5.5, 6.9, 7.8], "optB88-vdW": [-0.68, 0.8, 6.2, 7.4, 8.2], "RPBE": [-0.58, 0.88, 5.3, 6.6, 7.6], "bonds_at_the_saddle": "N–H 1.38 Å", "log10_prefactor": 14.4}, {"step": "NHNH* → NHN* + H*", "times": "4", "rev-vdW-DF2": [-0.09, 1.09, 3.2, 5.0, 6.3], "r²SCAN+rVV10": [-0.05, 1.14, 2.7, 4.6, 5.9], "optB88-vdW": [-0.03, 1.12, 3.0, 4.8, 6.1], "RPBE": [-0.03, 1.11, 3.0, 4.8, 6.1], "bonds_at_the_saddle": "N–H 1.53 Å", "log10_prefactor": 14.6}, {"step": "NHN* → N2* + H*", "times": "4", "rev-vdW-DF2": [-0.25, 0.92, 5.0, 6.5, 7.5], "r²SCAN+rVV10": [-0.23, 0.96, 4.5, 6.1, 7.2], "optB88-vdW": [-0.2, 0.93, 4.8, 6.3, 7.4], "RPBE": [-0.2, 0.94, 4.8, 6.3, 7.4], "bonds_at_the_saddle": "N–H 1.50 Å", "log10_prefactor": 14.6}, {"step": "N2* → N2(g)", "times": "9/2", "rev-vdW-DF2": [1.45, 1.45, 1.8, 4.4, 6.2], "r²SCAN+rVV10": [1.52, 1.52, 1.1, 3.8, 5.7], "optB88-vdW": [1.38, 1.38, 2.6, 5.0, 6.8], "RPBE": [0.55, 0.55, 11.4, 12.3, 12.9], "log10_prefactor": 17.1}, {"step": "2 OH* → H2O* + O*", "times": "2", "note": "Its lowest proposed path had no saddle. Any further barrier is the height of a pose on that path over the lowest one.", "rev-vdW-DF2": [0.31, 0.31, 10.7, 11.4, 11.9], "r²SCAN+rVV10": [0.37, 0.37, 10.0, 10.8, 11.4], "optB88-vdW": [0.32, 0.32, 10.6, 11.3, 11.8], "RPBE": [0.25, 0.25, 11.3, 11.9, 12.3], "log10_prefactor": 14.1}, {"step": "H2O* → H2O(g)", "times": "2", "rev-vdW-DF2": [0.82, 0.82, 7.2, 8.6, 9.5], "r²SCAN+rVV10": [0.92, 0.92, 6.1, 7.7, 8.7], "optB88-vdW": [0.83, 0.83, 7.1, 8.5, 9.4], "RPBE": [0.35, 0.35, 12.3, 12.7, 13.0], "log10_prefactor": 15.8}, {"step": "2 H* → H2*", "times": "7", "rev-vdW-DF2": [0.37, 0.56, 6.6, 7.8, 8.6], "r²SCAN+rVV10": [0.29, 0.45, 7.8, 8.8, 9.4], "optB88-vdW": [0.26, 0.44, 7.8, 8.8, 9.4], "RPBE": [0.26, 0.42, 8.0, 8.9, 9.6], "bonds_at_the_saddle": "H–H 1.35 Å", "log10_prefactor": 12.7}, {"step": "H2* → H2(g)", "times": "7", "rev-vdW-DF2": [0.58, 0.58, 9.6, 10.5, 11.2], "r²SCAN+rVV10": [0.69, 0.69, 8.4, 9.5, 10.3], "optB88-vdW": [0.55, 0.55, 9.9, 10.7, 11.3], "RPBE": [0.33, 0.33, 12.3, 12.7, 13.0], "log10_prefactor": 15.6}]}]}, "competing_reactions": {"fastest_steps_of_each_reactant_and_ligand": {"MoO2Cl2*": [{"step": "MoO2Cl2* → MoO2Cl* + Cl*, with no saddle by assumption", "note": "Many starts of MoO2Cl2* fell apart as they relaxed on the learned potential PET-MAD, so the simulation lets it split and rejoin with no saddle, beside any path that has one. DFT didn't test that.", "reaction_energy_eV": {"rev-vdW-DF2": 0.34, "r²SCAN+rVV10": 0.4, "optB88-vdW": 0.33, "RPBE": 0.31}}, {"step": "MoO2Cl2* → MoO2Cl* + Cl*", "rev-vdW-DF2": [0.34, 0.37, 9.1, 9.8, 10.2], "r²SCAN+rVV10": [0.4, 0.4, 9.0, 9.7, 10.2], "optB88-vdW": [0.33, 0.35, 9.3, 9.9, 10.4], "RPBE": [0.31, 0.36, 9.2, 9.8, 10.3], "bonds_at_the_saddle": "Mo–Cl 3.30 Å", "log10_prefactor": 13.0}, {"step": "MoO2Cl2* → MoOCl2* + O*", "rev-vdW-DF2": [1.11, 1.68, -4.2, -1.1, 1.1], "r²SCAN+rVV10": [1.22, 1.71, -4.6, -1.4, 0.8], "optB88-vdW": [1.08, 1.66, -4.0, -0.9, 1.2], "RPBE": [1.2, 1.66, -4.0, -0.9, 1.2], "bonds_at_the_saddle": "Mo–O 3.31 Å", "log10_prefactor": 13.7}, {"step": "MoO2Cl2* → MoO2Cl2(g)", "rev-vdW-DF2": [5.44, 5.44, -38.2, -28.2, -21.3], "r²SCAN+rVV10": [6.04, 6.04, -44.6, -33.5, -25.8], "optB88-vdW": [5.46, 5.46, -38.3, -28.4, -21.4], "RPBE": [3.59, 3.59, -18.4, -11.9, -7.4], "log10_prefactor": 19.6}], "N2H4*": [{"step": "N2H4* + O* → NH2NH* + OH*", "values": "as above"}, {"step": "N2H4* → 2 NH2*", "values": "as above"}, {"step": "N2H4* → NH2NH* + H*", "rev-vdW-DF2": [-0.65, 0.57, 9.0, 9.7, 10.2], "r²SCAN+rVV10": [-0.67, 0.61, 8.6, 9.4, 10.0], "optB88-vdW": [-0.63, 0.61, 8.6, 9.4, 10.0], "RPBE": [-0.48, 0.67, 8.0, 8.9, 9.5], "bonds_at_the_saddle": "N–H 1.45 Å", "log10_prefactor": 14.7}, {"step": "N2H4* → N2H4(g)", "rev-vdW-DF2": [1.81, 1.81, -1.1, 2.0, 4.3], "r²SCAN+rVV10": [1.91, 1.91, -2.2, 1.2, 3.5], "optB88-vdW": [1.79, 1.79, -0.9, 2.2, 4.4], "RPBE": [0.84, 0.84, 9.3, 10.6, 11.6], "log10_prefactor": 18.0}]}, "the_precursor_alone": {"about": "One dose and purge of the precursor on the clean face at 400 °C, in rev-vdW-DF2's simulation.", "gases_given_off_less_taken_up_per_nm2": {"MoO2Cl2(g)": -3.0, "MoOCl3(g)": 0.011}, "left_on_each_nm2": {"N*": 5.0, "MoO2Cl2*": 3.0}, "one_of_its_routes": "MoO2Cl2(g) → MoO2Cl2*", "steps": [{"step": "MoO2Cl2(g) → MoO2Cl2*", "values": "as above"}]}, "by_thermodynamics": {"about": "Each reactant's most favourable overall reaction by itself or with the film, whatever its rate, among the calculated solids and this network's gases, by rev-vdW-DF2's free energy at 300 °C.", "MoO2Cl2": {"reaction": "Mo2N(s) + MoO2Cl2(g) → MoCl2(s) + MoO2(s) + MoN(s)", "electronic energy, and free energy at 200, 300 and 400 °C with each gas at 1 bar, in eV": {"rev-vdW-DF2": [-2.44, -1.18, -0.93, -0.69], "r²SCAN+rVV10": [-2.93, -1.68, -1.43, -1.18], "optB88-vdW": [-2.72, -1.46, -1.22, -0.97], "RPBE": [-0.62, 0.64, 0.89, 1.13]}, "agreement": "The functionals disagree on the sign at 300 °C, where they differ by up to 2.32 eV, or 208% of its mean size."}, "N2H4": {"reaction": "2 Mo2N(s) + N2H4(g) → 4 MoN(s) + 2 H2(g)", "electronic energy, and free energy at 200, 300 and 400 °C with each gas at 1 bar, in eV": {"rev-vdW-DF2": [-2.5, -3.19, -3.23, -3.28], "r²SCAN+rVV10": [-2.53, -3.21, -3.26, -3.31], "optB88-vdW": [-2.67, -3.35, -3.4, -3.44], "RPBE": [-1.3, -1.98, -2.02, -2.07]}, "agreement": "The functionals agree on the sign at 300 °C, where they differ by up to 1.38 eV, or 46% of its mean size."}}, "decomposition_in_the_gas": {"method": "Single points in Gaussian bases in our DFT code, on PBE0-D3(BJ) structures, for the single steps that a search with the learned potential OrbMol-v2 found likeliest. Saddles have transition-state theory's rates, and bonds that break without one a ceiling, from rejoining at every collision. The rates are for 10 Pa of the vapour in 100 Pa of N2, and are forward ones alone, so less is lost where the products rejoin. Surfaces, chains and routes of several steps aren't counted, and can be far faster. Against 5 measured rates of silanes' and aluminium alkyls' eliminations at high pressure, the rates were off by a mean factor of 18.1 in ωB97M-V, 19.8 in PBE0-D3(BJ) and 86.0 in r²SCAN-D4. As free-energy barriers, in ωB97M-V, 8 differences between them of over 0.2 eV (0.68 on average) were 29% off, and 100% had the right sign. So ωB97M-V missed our pass mark (tenfold, with differences under 50% off and 85% right in sign). No transition metal's rate was checked, nor the slowing at low pressure. These rates aren't in the simulation.", "MoO2Cl2": {"fastest_at_400_°C": "MoO2Cl2 → MoO2Cl + Cl", "log10 of a ceiling on the calculated channels' forward rate per second at 200, 300 and 400 °C": {"ωB97M-V": [-27.8, -20.4, -15.4], "PBE0-D3(BJ)": [-28.8, -21.3, -16.1], "r²SCAN-D4": [-30.6, -22.7, -17.2], "ωB97M(2)": [-29.0, -21.4, -16.2], "CCSD(T)": [-27.8, -20.5, -15.4]}}, "N2H4": {"fastest_at_400_°C": "N2H4 → 2 NH2", "doubts": ["The total lacks N2H4 → NHNH + H2, which has no rate but may be faster."], "log10 of a ceiling on the calculated channels' forward rate per second at 200, 300 and 400 °C": {"ωB97M-V": [-16.7, -11.6, -8.0], "PBE0-D3(BJ)": [-16.1, -11.1, -7.6], "r²SCAN-D4": [-13.5, -9.0, -5.9], "ωB97M(2)": [-16.8, -11.7, -8.1], "CCSD(T)": [-15.6, -10.7, -7.3]}}}}, "simulated_growth": {"about": "Simulated every 25 °C. Growth is the metal's atoms a nm² in the last cycle, and counts from 0.15. It's unlimited, as in chemical vapour deposition, if it's over 30 or if a dose of the precursor by itself still deposits over a quarter as much after 200 to 1,900 s of it, on the shared steps, which lack any traps or routes that this cycle's add. That deposit may then still be changing, by tenfold or more. What one reactant deposits otherwise is named at about that share, and etching is a net loss of the metal. Such rates assume an endless supply of gas. Self-limited growth needn't be saturated, since the cycle may clear the residues that stop a reactant by itself. A window is where growth is self-limited, the metal's share of the deposit is within 9 at.% of the film's, the precursor doesn't go on depositing with its residues, and no foreign solid is named. One is named only if it's favoured at the end of every dose (in unlimited growth, of the precursor's), among the elements and the incomplete set of compounds, nearly all binary, that were calculated. The face also has to hold over one atom a nm² of each of its foreign elements, even if only in whole ligands, so a solid may be favoured within a window too. Of several, the one that gains most for each of its atoms is named, though another may be more stable. Where the cycles swing, and no solid passes that test in all of them, one that passes it in over half of them is named. All four functionals put every checked deposition from a halide, a carbonyl or RuO4 too far uphill, by about half of its enthalpy's mean size, so a lack of growth, or etching, may be false even where they agree.", "doubt": "On a nitride the model has only some of the states through which a real cycle may run, and the metal has to lose its halogens and organic ligands before it joins the film. That can decide the outcome, so a lack of growth may be false. In rev-vdW-DF2 a deposit of another composition grows at 400 to 650 °C, which doesn't count as the film. At 400 °C the solids gain 1.0 N for each Mo. MoO2Cl or MoOCl2 leaves as fast as its vapour pressure in the model allows at 450 °C in rev-vdW-DF2; 350 and 500 to 525 °C in r²SCAN+rVV10; 350 and 475 to 525 °C in optB88-vdW. That rate is an upper bound, and the pressure can be several powers of ten off, so any etching, onset or end of growth there is unsure. Near or below the simulated amounts of N*, DFT's layers rebuild the face or react, so their saturation is unsure, and a real face may go on reacting.", "rev-vdW-DF2": {"outcomes": {"50 to 375 °C": "no growth of Mo2N", "400 to 650 °C": "self-limited growth, off the film's composition"}, "°C": [100, 150, 200, 250, 300, 350, 400], "Mo in a cycle": [0, 0, 0, 0, 0, 0.035, 0.24], "N in a cycle": [0, 0, 0, 0, 0, 0.035, 0.24], "Mo from the precursor alone": [0, 0, 0, 0, 0, 0, 0], "at_375_°C_where_the_cycles_give_no_growth": {"left_on_each_nm2": {"N*": 11, "MoO2Cl2*": 2.5, "Cl*": 0.88, "O*": 0.15}, "most_limiting_step": "MoO2(HCl)NCl* → MoO2NCl* + HCl*, in the dose and purge of N2H4. Its barrier on the bare face is 0.20 eV. Made ten times faster both ways, it raises the growth a few cycles later from 0.093 to 0.47, the most of 26 tried that pile up no residue. Over the last 20 of 200 more cycles the mean growth is 0.47 with that haste, and 0.093 without."}}, "r²SCAN+rVV10": {"outcomes": {"50 °C": "no growth of Mo2N, with solid MoO2 favoured", "75 to 400 °C": "no growth of Mo2N", "425 to 650 °C": "self-limited growth, off the film's composition"}, "°C": [100, 150, 200, 250, 300, 350, 400], "Mo in a cycle": [0, 0, 0, 0, 0, 0.02, 0.14], "N in a cycle": [0, 0, 0, 0, 0, 0.02, 0.14], "Mo from the precursor alone": [0, 0, 0, 0, 0, 0, 0], "at_400_°C_where_the_cycles_give_no_growth": {"left_on_each_nm2": {"N*": 11, "MoO2Cl2*": 2.7, "Cl*": 0.26, "O*": 0.19}, "most_limiting_step": "MoO2(HCl)NCl* → MoO2NCl* + HCl*, in the dose and purge of N2H4. Its barrier on the bare face is 0.19 eV. Made ten times faster both ways, it raises the growth a few cycles later from 0.14 to 0.65, the most of 24 tried that pile up no residue. Over the last 20 of 200 more cycles the mean growth is 0.65 with that haste, and 0.14 without."}}, "optB88-vdW": {"outcomes": {"50 to 375 °C": "no growth of Mo2N", "400 to 625 °C": "self-limited growth, off the film's composition", "650 °C": "etching"}, "°C": [100, 150, 200, 250, 300, 350, 400], "Mo in a cycle": [0, 0, 0, 0, 0, 0.015, 0.26], "N in a cycle": [0, 0, 0, 0, 0, 0.015, 0.26], "Mo from the precursor alone": [0, 0, 0, 0, 0, 0, 0], "at_375_°C_where_the_cycles_give_no_growth": {"left_on_each_nm2": {"N*": 11, "MoO2Cl2*": 2.5, "Cl*": 0.92, "O*": 0.12}, "most_limiting_step": "MoO2(HCl)NCl* → MoO2NCl* + HCl*, in the dose and purge of N2H4. Its barrier on the bare face is 0.21 eV. Made ten times faster both ways, it raises the growth a few cycles later from 0.037 to 0.29, the most of 25 tried that pile up no residue. Over the last 20 of 200 more cycles the mean growth is 0.29 with that haste, and 0.037 without."}}, "RPBE": {"outcomes": {"50 to 450 °C": "no growth of Mo2N", "475 to 525 °C": "etching", "550 to 575 °C": "etching; a dose converts or removes nearly all of the main solid within reach, so the amounts may depend on that assumed depth", "600 °C": "etching", "625 to 650 °C": "etching; a dose converts or removes nearly all of the main solid within reach, so the amounts may depend on that assumed depth"}, "°C": [100, 150, 200, 250, 300, 350, 400], "Mo in a cycle": [0, 0, 0, 0, 0, 0, -0.017], "N in a cycle": [0, 0, 0, 0, 0, 0, -0.0084], "Mo from the precursor alone": [0, 0, 0, 0, 0, -0.0082, -0.039], "at_400_°C_where_the_cycles_give_no_growth": {"left_on_each_nm2": {"N*": 11, "MoO2N*": 3.1, "Cl*": 0.59, "MoO2*": 0.12}}}, "rev-vdW-DF2, if every adsorbate crowds every other": {"50 to 175 °C": "no growth of Mo2N, with solid MoO2 favoured", "200 to 475 °C": "no growth of Mo2N", "500 to 650 °C": "self-limited growth, off the film's composition"}, "rev-vdW-DF2, if a metal atom can join or leave the film with one halogen, as at a kink": {"50 to 375 °C": "no growth of Mo2N", "400 to 650 °C": "self-limited growth, off the film's composition"}}, "one_simulated_cycle": {"about": "Cycle 14 of rev-vdW-DF2's simulation at 400 °C, on each nm². Only the largest amounts are given.", "doses": [{"dose": "MoO2Cl2", "gases_given_off_less_taken_up": {"MoO2Cl2(g)": -0.46, "MoOCl3(g)": 0.18, "N2(g)": 0.16}, "left_after_its_purge": {"N*": 11, "MoO2Cl2*": 2.8, "Cl*": 0.43, "O*": 0.11}, "change_in_solids": {"MoN(s)": -0.13}}, {"dose": "N2H4", "gases_given_off_less_taken_up": {"H2(g)": 3800, "N2H4(g)": -1900, "N2(g)": 1900, "H2O(g)": 0.66, "HCl(g)": 0.3, "NH3(g)": 0.067, "NHNH(g)": 0.052}, "left_after_its_purge": {"N*": 11, "MoO2Cl2*": 2.2, "Cl*": 1.1, "O*": 0.18, "MoO2NCl*": 0.18}, "change_in_solids": {"MoN(s)": 0.37}}]}, "simulated_window_up_to_400_°C": {"rev-vdW-DF2": "none", "r²SCAN+rVV10": "none", "optB88-vdW": "none", "RPBE": "none", "agreement": "No functional has one.", "rev-vdW-DF2, if every adsorbate crowds every other": "none", "rev-vdW-DF2, if the steps whose tops weren't found have no barrier": "none", "rev-vdW-DF2, if a metal atom can join or leave the film with one halogen, as at a kink": "none", "self-limited growth, without the window's other conditions": {"rev-vdW-DF2": "400 °C", "r²SCAN+rVV10": "none", "optB88-vdW": "400 °C", "RPBE": "none"}}}